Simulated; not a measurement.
{"material": "amorphous SiO₂/largely crystalline HfO₂ with an oxide layer of 75% Al and 25% Zr", "family": "dipole layers between amorphous silica and largely crystalline hafnia", "design": {"dopant": "Al", "codopant": "Zr", "share": 25}, "added_cations_1e14_per_cm2": {"Al": 5.44, "Zr": 1.81}, "method": "Learned potentials made this structure. NEP89 quenched the two films, and PET-MAD relaxed them, and then, with every mass set to 25 u, melted the middle of the stack at 5000 K, held it at 3200 K for 4.5 ps, cooled it to 1400 K in 9 ps and then to 100 K, and relaxed it. r²SCAN at 500 eV (PAW, Γ point, dipole correction) then relaxed it for up to 12 steps, towards 0.12 eV/Å. Atoms tagged 0 stayed where the potentials put them, and those tagged 2 moved as one body. The undoped stacks' and crystalline oxides' values were calculated beforehand in the DFT code, with the same PAW files. A threshold shift is the vacuum step of a blank, which is the same stack with a layer of HfO₂, less this stack's.", "check_against_measurements": "This method missed its check: for six elements, differences between mean shifts were 0.32 V off, where 0.25 was allowed and predicting no change gives 0.44. That supports a large change's direction, and not its size. The other quantities are unchecked. Measured with Al alone, in other stacks: +40 mV for each 10¹⁴/cm² (Suarez-Segovia et al., IEEE Electron Device Letters), and +0.12 V for 0.56 nm of its oxide (Zheng et al., IEEE Transactions on Electron Devices, 2022). No measured shift was compared for Zr.", "limits": "There is no silicon channel, gate metal or fixed charge, and the layer was put at the interface by hand. The potentials have no explicit long-range electrostatics. PET-MAD's energies favour large dipoles more than r²SCAN's do, so it probably exaggerates differences between layers. The slab's free faces can set its gap. The melt's height is fixed by an assumed volume for each oxide, which the added thickness mostly repeats.", "note": "This is one small glass. Its step scatters from glass to glass by 0.6 to 1.2 V, depending on the layer, so only the mean of many is a prediction. A state's shares are as the DFT code divides it among the atoms, and another division would give other shares.", "zero_of_the_shifts": "The blank only adds HfO₂ to HfO₂, which should shift nothing, yet its vacuum step lies 0.26 ± 0.05 V from that of the stack with no layer, for an unknown cause. So the zero of these shifts is unsure by about that much, and those from the blank were mostly more negative than the measured ones.", "threshold_shift_of_all_cells_V": {"mean": 0.137, "standard_error": 0.077, "cells": 126, "mean_from_the_stack_with_no_layer": 0.397}, "r2SCAN": {"vacuum_step_hafnia_less_silica_eV": -2.723, "slab_gap_eV": 3.56, "highest_filled_state_shares": {"O": 0.96, "Si": 0.02, "Hf": 0.0, "Zr": 0.0, "Al": 0.01}, "lowest_empty_state_shares": {"O": 0.39, "Si": 0.0, "Hf": 0.6, "Zr": 0.0, "Al": 0.0}, "threshold_shift_V": 1.707, "largest_force_left_eV_per_angstrom": 0.064, "dopants": {"Al": {"effective_coordination_number": 4.0, "oxygen_bond_angstrom": 1.78, "share_of_its_oxygens_on_Si": 0.55, "share_of_its_oxygens_on_Hf": 0.41}, "Zr": {"effective_coordination_number": 4.66, "oxygen_bond_angstrom": 2.07, "share_of_its_oxygens_on_Si": 0.4, "share_of_its_oxygens_on_Hf": 0.4}}, "Si_O_Si_bridges": 40, "oxygens_on_one_Si": 16, "O_O_bonds": 0}, "structure_from_the_learned_potentials": {"cell_angstrom": [10.5, 10.5, 29.0], "elements": "O Si O O O Si Si Si Si O O Si O O O O Si O O O O O O Si O Si O O O O O Si O O O O Si O O Si O O Si O Si Si O O O Si Si Si Si O Si Si O Si O O O Si Si O O O O O O O O O O Hf O O O Hf Hf Hf O O O Hf O O O O Hf Hf Hf Hf O Hf Hf O O O O O Hf Hf O O O Hf Hf Hf O O O O O O O Hf O O O O O O O Hf O O Hf Hf Hf O O Hf O O O O Hf O O O O O O Hf O O Zr O O O O Al Al O Al O Zr O Al O O O Al O Al", "tags": "100111011111110000011000110101110111101010111000010100011101000001110001222211122121211111112122112221212221222211121112211212122111221122112212111111111111111111111", "positions_angstrom": [[4.682, 8.464, 14.006], [4.524, 10.298, 6.051], [1.972, 4.996, 6.597], [3.172, 10.404, 10.042], [1.815, 5.328, 10.706], [5.747, 3.812, 15.481], [3.104, 3.962, 7.167], [0.684, 5.951, 11.69], [6.145, 7.899, 13.591], [1.147, 8.748, 10.157], [9.235, 5.72, 14.789], [8.253, 10.3, 14.039], [4.804, 4.859, 16.193], [7.352, 4.241, 11.008], [4.598, 0.019, 7.689], [3.506, 0.895, 5.388], [0.924, 6.164, 7.062], [7.426, 4.479, 6.444], [9.435, 8.549, 8.761], [7.268, 4.177, 15.68], [2.427, 9.442, 12.429], [1.912, 10.171, 6.993], [0.801, 6.593, 8.632], [9.848, 1.529, 6.395], [1.405, 6.942, 12.724], [9.608, 4.444, 13.885], [3.828, 8.836, 5.827], [9.184, 2.335, 11.244], [4.62, 3.964, 6.5], [5.283, 3.457, 13.935], [4.222, 6.499, 10.235], [0.076, 7.699, 9.573], [3.237, 8.404, 8.346], [3.626, 5.91, 14.015], [3.698, 6.734, 17.569], [2.507, 3.425, 13.764], [1.893, 9.923, 10.991], [7.57, 10.186, 7.644], [8.325, 3.594, 13.352], [2.565, 8.672, 6.871], [9.122, 0.215, 12.754], [9.697, 3.078, 6.802], [7.86, 3.008, 11.915], [6.015, 7.46, 12.009], [5.614, 7.321, 10.431], [2.15, 1.126, 6.271], [9.974, 0.565, 7.708], [9.91, 5.659, 6.678], [6.497, 2.114, 7.031], [3.356, 5.104, 10.213], [7.138, 0.727, 6.461], [9.626, 0.788, 11.297], [8.919, 4.444, 7.15], [8.658, 4.427, 8.769], [4.135, 9.626, 8.974], [7.268, 4.897, 9.553], [5.356, 8.814, 9.75], [1.632, 3.49, 15.083], [6.092, 4.233, 8.646], [0.732, 0.583, 11.154], [2.488, 2.455, 7.167], [8.942, 10.105, 8.527], [6.124, 3.7, 7.103], [1.508, 7.546, 6.388], [8.492, 1.073, 5.616], [6.842, 6.475, 9.713], [8.817, 0.112, 10.058], [10.067, 6.788, 10.816], [3.309, 4.565, 8.632], [6.03, 0.002, 5.515], [0.724, 1.404, 5.538], [4.016, 4.228, 11.411], [3.567, 2.742, 21.794], [5.317, 3.859, 22.075], [0.07, 5.269, 21.594], [5.31, 5.23, 23.544], [2.253, 7.384, 15.713], [7.124, 0.059, 19.462], [7.12, 5.394, 19.414], [7.07, 1.276, 23.185], [7.067, 0.019, 21.603], [3.576, 1.429, 17.887], [1.816, 10.48, 23.557], [5.224, 2.809, 18.388], [7.064, 7.993, 21.786], [5.484, 6.662, 19.318], [5.27, 10.05, 16.606], [0.022, 9.252, 17.776], [1.789, 7.823, 17.625], [3.431, 0.149, 19.507], [0.14, 5.405, 19.441], [1.814, 2.851, 18.082], [3.555, 5.27, 21.594], [8.842, 2.692, 18.336], [8.82, 3.858, 22.078], [8.813, 5.232, 23.545], [1.702, 1.431, 19.548], [3.312, 9.25, 17.998], [8.822, 10.48, 23.555], [5.317, 10.48, 23.558], [5.314, 9.11, 22.085], [3.627, 5.549, 19.441], [3.564, 0.018, 21.601], [1.741, 9.433, 19.971], [0.069, 2.743, 21.796], [3.56, 6.521, 23.179], [1.817, 3.86, 22.082], [0.086, 0.115, 19.48], [0.068, 0.02, 21.597], [0.063, 7.994, 21.789], [5.321, 2.423, 23.605], [1.809, 7.673, 23.609], [5.425, 1.316, 19.656], [1.918, 6.661, 19.396], [7.117, 8.972, 18.117], [3.568, 1.273, 23.185], [8.868, 4.086, 19.926], [8.806, 6.597, 19.766], [7.062, 3.725, 18.232], [1.82, 2.422, 23.612], [5.315, 7.67, 23.607], [0.029, 6.719, 17.805], [5.331, 4.192, 19.973], [7.062, 6.523, 23.174], [7.673, 6.431, 17.39], [7.06, 5.269, 21.59], [5.159, 8.299, 18.021], [8.815, 9.111, 22.081], [0.069, 1.272, 23.185], [5.502, 2.337, 16.299], [2.001, 4.68, 16.14], [8.881, 7.862, 18.258], [7.071, 2.744, 21.791], [8.81, 7.673, 23.606], [5.208, 9.337, 19.815], [1.768, 4.163, 19.924], [1.813, 9.111, 22.082], [3.562, 7.994, 21.795], [4.326, 0.912, 14.236], [0.018, 3.86, 18.039], [1.814, 5.231, 23.556], [8.818, 2.423, 23.612], [8.892, 9.312, 19.897], [0.063, 6.525, 23.179], [6.59, 6.778, 14.657], [9.204, 10.161, 15.352], [3.433, 0.542, 15.91], [7.091, 0.926, 14.592], [2.015, 2.194, 16.066], [10.422, 4.821, 12.535], [1.696, 10.038, 15.805], [7.718, 5.874, 15.622], [0.08, 10.465, 16.373], [0.04, 3.412, 14.777], [3.822, 4.362, 13.133], [7.424, 1.158, 17.685], [2.756, 7.907, 13.728], [10.388, 1.288, 17.614], [6.476, 0.782, 16.253], [6.671, 1.923, 12.117], [8.84, 1.341, 19.782], [3.541, 3.928, 18.25], [5.715, 1.705, 13.525], [7.329, 9.042, 13.69], [3.344, 5.819, 15.838]]}, "structure_after_r2SCAN": {"cell_angstrom": [10.5, 10.5, 29.0], "elements": "O Si O O O Si Si Si Si O O Si O O O O Si O O O O O O Si O Si O O O O O Si O O O O Si O O Si O O Si O Si Si O O O Si Si Si Si O Si Si O Si O O O Si Si O O O O O O O O O O Hf O O O Hf Hf Hf O O O Hf O O O O Hf Hf Hf Hf O Hf Hf O O O O O Hf Hf O O O Hf Hf Hf O O O O O O O Hf O O O O O O O Hf O O Hf Hf Hf O O Hf O O O O Hf O O O O O O Hf O O Zr O O O O Al Al O Al O Zr O Al O O O Al O Al", "tags": "100111011111110000011000110101110111101010111000010100011101000001110001222211122121211111112122112221212221222211121112211212122111221122112212111111111111111111111", "positions_angstrom": [[4.598, 8.544, 14.071], [4.524, 10.298, 6.051], [1.972, 4.996, 6.597], [3.2, 10.444, 10.015], [1.912, 5.462, 10.747], [5.827, 3.781, 15.169], [3.104, 3.962, 7.167], [0.681, 5.985, 11.65], [6.059, 8.003, 13.542], [1.154, 8.762, 10.124], [9.295, 5.689, 14.528], [8.328, 10.272, 13.786], [4.87, 4.814, 15.857], [7.405, 4.344, 10.997], [4.598, 0.019, 7.689], [3.506, 0.895, 5.388], [0.924, 6.164, 7.062], [7.426, 4.479, 6.444], [9.435, 8.549, 8.761], [7.324, 4.205, 15.357], [2.426, 9.456, 12.345], [1.912, 10.171, 6.993], [0.801, 6.593, 8.632], [9.848, 1.529, 6.395], [1.215, 6.995, 12.784], [9.685, 4.362, 13.703], [3.828, 8.836, 5.827], [9.3, 2.407, 11.027], [4.62, 3.964, 6.5], [5.366, 3.437, 13.631], [4.233, 6.552, 10.148], [0.08, 7.712, 9.55], [3.237, 8.404, 8.346], [3.615, 5.917, 13.784], [3.864, 6.619, 17.302], [2.572, 3.377, 13.47], [1.911, 9.957, 10.909], [7.57, 10.186, 7.644], [8.426, 3.465, 13.204], [2.565, 8.672, 6.871], [9.258, 0.245, 12.588], [9.697, 3.078, 6.802], [7.964, 3.022, 11.716], [5.887, 7.455, 12.012], [5.61, 7.353, 10.396], [2.15, 1.126, 6.271], [9.974, 0.565, 7.708], [9.91, 5.659, 6.678], [6.497, 2.114, 7.031], [3.396, 5.155, 10.145], [7.138, 0.727, 6.461], [9.713, 0.858, 11.145], [8.919, 4.444, 7.15], [8.658, 4.427, 8.769], [4.135, 9.626, 8.974], [7.269, 4.941, 9.518], [5.37, 8.853, 9.758], [1.735, 3.309, 14.799], [6.092, 4.233, 8.646], [0.808, 0.663, 11.007], [2.488, 2.455, 7.167], [8.942, 10.105, 8.527], [6.124, 3.7, 7.103], [1.508, 7.546, 6.388], [8.492, 1.073, 5.616], [6.851, 6.52, 9.697], [8.806, 0.119, 10.037], [10.054, 6.801, 10.786], [3.309, 4.565, 8.632], [6.03, 0.002, 5.515], [0.724, 1.404, 5.538], [4.124, 4.216, 11.23], [3.783, 2.557, 21.385], [5.533, 3.674, 21.666], [0.286, 5.084, 21.184], [5.526, 5.044, 23.135], [2.239, 7.194, 15.61], [7.324, -0.11, 19.058], [7.338, 5.253, 19.02], [7.286, 1.091, 22.776], [7.283, -0.166, 21.194], [3.792, 1.282, 17.464], [2.032, 10.294, 23.148], [5.461, 2.634, 18.04], [7.28, 7.808, 21.377], [5.714, 6.508, 18.928], [5.521, 9.975, 16.276], [0.249, 9.079, 17.379], [1.975, 7.691, 17.532], [3.658, -0.011, 19.064], [0.339, 5.181, 19.076], [2.076, 2.713, 17.669], [3.771, 5.084, 21.184], [9.052, 2.523, 17.948], [9.036, 3.672, 21.669], [9.029, 5.047, 23.136], [1.919, 1.221, 19.121], [3.525, 9.161, 17.49], [9.038, 10.295, 23.146], [5.533, 10.295, 23.149], [5.53, 8.925, 21.676], [3.898, 5.396, 19.07], [3.78, -0.167, 21.192], [1.956, 9.183, 19.497], [0.285, 2.557, 21.387], [3.776, 6.336, 22.77], [2.033, 3.675, 21.673], [0.292, -0.033, 19.052], [0.284, -0.165, 21.188], [0.279, 7.809, 21.38], [5.537, 2.237, 23.195], [2.025, 7.488, 23.199], [5.603, 1.126, 19.303], [2.132, 6.427, 19.151], [7.343, 8.819, 17.733], [3.784, 1.088, 22.776], [9.087, 3.906, 19.54], [8.998, 6.438, 19.447], [7.287, 3.576, 17.855], [2.036, 2.237, 23.203], [5.531, 7.485, 23.198], [0.231, 6.544, 17.545], [5.566, 4.031, 19.595], [7.278, 6.338, 22.765], [7.854, 6.283, 17.12], [7.276, 5.083, 21.18], [5.386, 8.162, 17.552], [9.031, 8.925, 21.672], [0.285, 1.086, 22.776], [5.671, 2.3, 15.961], [2.172, 4.411, 15.942], [9.096, 7.695, 17.936], [7.287, 2.558, 21.382], [9.026, 7.487, 23.196], [5.392, 9.149, 19.369], [1.965, 3.933, 19.536], [2.029, 8.925, 21.673], [3.778, 7.808, 21.386], [4.514, 0.866, 13.909], [0.226, 3.65, 17.673], [2.03, 5.045, 23.146], [9.034, 2.238, 23.202], [9.111, 9.144, 19.506], [0.279, 6.339, 22.769], [6.604, 6.982, 14.685], [9.269, 9.994, 15.083], [3.617, 0.282, 15.49], [7.258, 0.982, 14.287], [2.139, 1.942, 15.667], [10.496, 4.725, 12.36], [1.837, 9.804, 15.21], [7.782, 5.872, 15.348], [0.262, 10.252, 15.945], [0.126, 3.34, 14.597], [3.877, 4.37, 12.918], [7.562, 1.059, 17.347], [2.618, 7.965, 13.687], [10.54, 1.068, 17.201], [6.631, 0.756, 15.902], [6.796, 1.904, 11.798], [9.053, 1.165, 19.394], [3.793, 3.757, 17.917], [5.85, 1.716, 13.196], [7.269, 9.12, 13.431], [3.372, 5.718, 15.579]]}, "run_times": ["melt and quench of 2 cells with the learned potential PET-MAD, 64 runs (165 atoms): 2,112 to 6,407 s each on 4 vCPUs (AMD EPYC, Intel Xeon).", "r²SCAN relaxation, 128 runs (165 atoms): 99 to 1,020 s each on 16 vCPUs (AMD EPYC, Intel Xeon).", "HSE06 single point, 3 runs (165 atoms): 383 to 416 s each on 16 vCPUs (AMD EPYC)."]}